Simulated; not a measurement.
{"series": "Si on Al in InAlP₂", "what_changes": "the dopant's concentration, and with it the shape of its ordered array", "about": "These values are gathered from the members' own records, and the series may have further members that aren't given here. A pair of members is compared in the methods that have both. The methods disagree on it if two put it in opposite orders, each by more than any stated margin, and it's otherwise too close to tell if one is within that margin. Signs are counted likewise. A percentage is null where the mean size is within the margin. Agreement between methods doesn't show that they're right.", "quantities": [{"quantity": "free electrons for each dopant, with holes negative", "methods_and_checks": ["Plane-wave PAW calculations in VASP 6.6.1 (our patched build) of ordered supercells with the undoped lattice, on r²SCAN's structures (with rVV10 in a layered host), with no spin–orbit coupling. Our own script unfolds their bands onto the host's."], "members": [{"member": "3.12% of the Al sites (3.4×10²⁰ cm⁻³)", "note": "In TASK the conduction edge is another state than in the other methods.", "r²SCAN": 1.0, "TASK": 1.0, "LAK": 1.0}, {"member": "6.25% of the Al sites (6.8×10²⁰ cm⁻³)", "note": "In TASK the conduction edge is another state than in the other methods.", "HSE06": 1.0, "r²SCAN": 1.0, "TASK": 1.0, "LAK": 1.0}, {"member": "12.5% of the Al sites (1.4×10²¹ cm⁻³)", "note": "In HSE06 it has a moment. In HSE06, r²SCAN, TASK and LAK its effect on the Fermi level is uncertain. In TASK the conduction edge is another state than in the other methods.", "HSE06": 1.0, "r²SCAN": 1.0, "TASK": 1.0, "LAK": 1.0}], "agreement": {"margin": 0.15, "all methods": {"on_each_member's_sign": {"agree": 3, "disagree": 0}, "on_each_pair's_order": {"agree": 0, "disagree": 0, "too_close_to_tell": 3}}, "TASK against r²SCAN": {"on_each_member's_sign": {"agree": 3, "disagree": 0}, "on_each_pair's_order": {"agree": 0, "disagree": 0, "too_close_to_tell": 3}, "mean_difference": 0.0, "mean_absolute_difference_as_percent_of_the_mean_size": 0.0, "mean_absolute_difference_in_changes_between_members_as_percent_of_their_mean_size": null}, "LAK against r²SCAN": {"on_each_member's_sign": {"agree": 3, "disagree": 0}, "on_each_pair's_order": {"agree": 0, "disagree": 0, "too_close_to_tell": 3}, "mean_difference": 0.0, "mean_absolute_difference_as_percent_of_the_mean_size": 0.0, "mean_absolute_difference_in_changes_between_members_as_percent_of_their_mean_size": null}, "HSE06 against r²SCAN": {"on_each_member's_sign": {"agree": 2, "disagree": 0}, "on_each_pair's_order": {"agree": 0, "disagree": 0, "too_close_to_tell": 1}, "mean_difference": 0.0, "mean_absolute_difference_as_percent_of_the_mean_size": 0.0, "mean_absolute_difference_in_changes_between_members_as_percent_of_their_mean_size": null}}}, {"quantity": "the change in the gap between the host's band edges, at the undoped lattice, in eV", "methods_and_checks": ["Plane-wave PAW calculations in VASP 6.6.1 (our patched build) of ordered supercells with the undoped lattice, on r²SCAN's structures (with rVV10 in a layered host), with no spin–orbit coupling. Our own script unfolds their bands onto the host's. None of these functionals has the carriers' dynamical screening, which narrows a real doped crystal's gap, and only the hybrid has part of their exchange. The gap's narrowing by carriers missed our check: for Si in β-Ga₂O₃ and Zn in GaAs, HSE06 gave only about 12% of that inferred from measurements, and the meta-GGAs about 5%. For 11 isovalent dopants in tetrahedral hosts and In₂O₃, HSE06's change of gap, with the lattice free, always had the measured sign, and a median error of 0.02 eV, or 18% (15 to 34% in the meta-GGAs). It missed our check on the differences between one host's dopants. The array's shape matters. For 147 dopants in two shapes of cell, scaled to one concentration, r²SCAN's change of gap differed by a median of 0.012 eV (28% of it), and for one in ten by over 0.04 eV, or more than its own size. The edges are the host's own, at Γ and at M, and each is the mean of any states that the dopant splits, at one k-point of the cell. Its own states, a split-off one or another valley may lie further into the gap."], "members": [{"member": "3.12% of the Al sites (3.4×10²⁰ cm⁻³)", "note": "In TASK the conduction edge is another state than in the other methods.", "r²SCAN": -0.027, "TASK": -0.031, "LAK": -0.027}, {"member": "6.25% of the Al sites (6.8×10²⁰ cm⁻³)", "note": "In TASK the conduction edge is another state than in the other methods.", "HSE06": -0.034, "r²SCAN": -0.022, "TASK": -0.029, "LAK": -0.021}, {"member": "12.5% of the Al sites (1.4×10²¹ cm⁻³)", "note": "In HSE06 it has a moment. In HSE06, r²SCAN, TASK and LAK its effect on the Fermi level is uncertain. In TASK the conduction edge is another state than in the other methods.", "HSE06": -0.064, "r²SCAN": -0.039, "TASK": -0.045, "LAK": -0.038}], "agreement": {"margin": 0.01, "all methods": {"on_each_member's_sign": {"agree": 3, "disagree": 0}, "on_each_pair's_order": {"agree": 2, "disagree": 0, "too_close_to_tell": 1}}, "TASK against r²SCAN": {"on_each_member's_sign": {"agree": 3, "disagree": 0}, "on_each_pair's_order": {"agree": 2, "disagree": 0, "too_close_to_tell": 1}, "mean_difference": -0.00567, "mean_absolute_difference_as_percent_of_the_mean_size": 19.3, "mean_absolute_difference_in_changes_between_members_as_percent_of_their_mean_size": 17.6}, "LAK against r²SCAN": {"on_each_member's_sign": {"agree": 3, "disagree": 0}, "on_each_pair's_order": {"agree": 2, "disagree": 0, "too_close_to_tell": 1}, "mean_difference": 0.000667, "mean_absolute_difference_as_percent_of_the_mean_size": 2.3, "mean_absolute_difference_in_changes_between_members_as_percent_of_their_mean_size": 5.9}, "HSE06 against r²SCAN": {"on_each_member's_sign": {"agree": 2, "disagree": 0}, "on_each_pair's_order": {"agree": 1, "disagree": 0}, "mean_difference": -0.0185, "mean_absolute_difference_as_percent_of_the_mean_size": 60.7, "mean_absolute_difference_in_changes_between_members_as_percent_of_their_mean_size": 76.5}}}, {"quantity": "the Fermi level's depth into the conduction band, in eV", "methods_and_checks": ["Plane-wave PAW calculations in VASP 6.6.1 (our patched build) of ordered supercells with the undoped lattice, on r²SCAN's structures (with rVV10 in a layered host), with no spin–orbit coupling. Our own script unfolds their bands onto the host's. The rise of the absorption edge, or of the Fermi level over the valence edge, missed our check: for 10 donors in oxides and GaN, HSE06's was always above the measured one, by a median of 0.24 eV, or 82%, and the meta-GGAs' by 0.23 to 0.29 eV. It had the right order in 39 of the 41 pairs of one lab's samples that differ by over 0.05 eV. Between two shapes of cell, for 120 donors and acceptors in r²SCAN, the dopant's effect on the Fermi level differed by a median of 0.006 eV (2% of its depth), and for one in ten by over 0.04 eV (9%). Its effect on the mass differed by under 4% of the mass for nine in ten."], "members": [{"member": "3.12% of the Al sites (3.4×10²⁰ cm⁻³)", "note": "In TASK the conduction edge is another state than in the other methods.", "r²SCAN": 0.158, "TASK": 0.297, "LAK": 0.147}, {"member": "6.25% of the Al sites (6.8×10²⁰ cm⁻³)", "note": "In TASK the conduction edge is another state than in the other methods.", "HSE06": 0.25, "r²SCAN": 0.215, "TASK": 0.351, "LAK": 0.179}, {"member": "12.5% of the Al sites (1.4×10²¹ cm⁻³)", "note": "In HSE06 it has a moment. In HSE06, r²SCAN, TASK and LAK its effect on the Fermi level is uncertain. In TASK the conduction edge is another state than in the other methods.", "HSE06": 0.355, "r²SCAN": 0.311, "TASK": 0.428, "LAK": 0.268}], "agreement": {"margin": 0.03, "all methods": {"on_each_member's_sign": {"agree": 3, "disagree": 0}, "on_each_pair's_order": {"agree": 3, "disagree": 0}}, "TASK against r²SCAN": {"on_each_member's_sign": {"agree": 3, "disagree": 0}, "on_each_pair's_order": {"agree": 3, "disagree": 0}, "mean_difference": 0.131, "mean_absolute_difference_as_percent_of_the_mean_size": 57.3, "mean_absolute_difference_in_changes_between_members_as_percent_of_their_mean_size": 14.4}, "LAK against r²SCAN": {"on_each_member's_sign": {"agree": 3, "disagree": 0}, "on_each_pair's_order": {"agree": 3, "disagree": 0}, "mean_difference": -0.03, "mean_absolute_difference_as_percent_of_the_mean_size": 13.2, "mean_absolute_difference_in_changes_between_members_as_percent_of_their_mean_size": 20.9}, "HSE06 against r²SCAN": {"on_each_member's_sign": {"agree": 2, "disagree": 0}, "on_each_pair's_order": {"agree": 1, "disagree": 0}, "mean_difference": 0.0395, "mean_absolute_difference_as_percent_of_the_mean_size": 15.0, "mean_absolute_difference_in_changes_between_members_as_percent_of_their_mean_size": 9.4}}}, {"quantity": "the electrons' optical mass, in free electron masses", "methods_and_checks": ["Plane-wave PAW calculations in VASP 6.6.1 (our patched build) of ordered supercells with the undoped lattice, on r²SCAN's structures (with rVV10 in a layered host), with no spin–orbit coupling. Our own script unfolds their bands onto the host's. The masses missed our check against measured plasma energies: for 10 pairs of host and dopant, HSE06's median error was 32%, and the meta-GGAs' 19 to 34%. In HSE06, Mo in In₂O₃ got no mass, and counts as a miss. P in Ge was within 1%, Sn in In₂O₃ about 10% too light, C in GaAs 45% too heavy, and Nb in SrTiO₃ 65% too light. Two labs' masses for Al in ZnO themselves differ by a factor of 1.8. Between two shapes of cell, for 120 donors and acceptors in r²SCAN, the dopant's effect on the Fermi level differed by a median of 0.006 eV (2% of its depth), and for one in ten by over 0.04 eV (9%). Its effect on the mass differed by under 4% of the mass for nine in ten."], "members": [{"member": "3.12% of the Al sites (3.4×10²⁰ cm⁻³)", "note": "In TASK the conduction edge is another state than in the other methods.", "r²SCAN": 0.456, "TASK": 0.544, "LAK": 0.475}, {"member": "6.25% of the Al sites (6.8×10²⁰ cm⁻³)", "note": "In TASK the conduction edge is another state than in the other methods.", "HSE06": 0.451, "r²SCAN": 0.472, "TASK": 0.528, "LAK": 0.541}, {"member": "12.5% of the Al sites (1.4×10²¹ cm⁻³)", "note": "In HSE06 it has a moment. In HSE06, r²SCAN, TASK and LAK its effect on the Fermi level is uncertain. In TASK the conduction edge is another state than in the other methods.", "HSE06": 0.454, "r²SCAN": 0.469, "TASK": 0.494, "LAK": 0.521}], "agreement": {"margin": 0.04, "all methods": {"on_each_member's_sign": {"agree": 3, "disagree": 0}, "on_each_pair's_order": {"agree": 0, "disagree": 1, "too_close_to_tell": 2}}, "TASK against r²SCAN": {"on_each_member's_sign": {"agree": 3, "disagree": 0}, "on_each_pair's_order": {"agree": 0, "disagree": 0, "too_close_to_tell": 3}, "mean_difference": 0.0563, "mean_absolute_difference_as_percent_of_the_mean_size": 12.1, "mean_absolute_difference_in_changes_between_members_as_percent_of_their_mean_size": null}, "LAK against r²SCAN": {"on_each_member's_sign": {"agree": 3, "disagree": 0}, "on_each_pair's_order": {"agree": 0, "disagree": 0, "too_close_to_tell": 3}, "mean_difference": 0.0467, "mean_absolute_difference_as_percent_of_the_mean_size": 10.0, "mean_absolute_difference_in_changes_between_members_as_percent_of_their_mean_size": null}, "HSE06 against r²SCAN": {"on_each_member's_sign": {"agree": 2, "disagree": 0}, "on_each_pair's_order": {"agree": 0, "disagree": 0, "too_close_to_tell": 1}, "mean_difference": -0.018, "mean_absolute_difference_as_percent_of_the_mean_size": 3.8, "mean_absolute_difference_in_changes_between_members_as_percent_of_their_mean_size": null}}}, {"quantity": "the electrons' optical mass over that of the undoped host's rigid bands with as many, less one, in %", "methods_and_checks": ["Plane-wave PAW calculations in VASP 6.6.1 (our patched build) of ordered supercells with the undoped lattice, on r²SCAN's structures (with rVV10 in a layered host), with no spin–orbit coupling. Our own script unfolds their bands onto the host's. Between two shapes of cell, for 120 donors and acceptors in r²SCAN, the dopant's effect on the Fermi level differed by a median of 0.006 eV (2% of its depth), and for one in ten by over 0.04 eV (9%). Its effect on the mass differed by under 4% of the mass for nine in ten."], "members": [{"member": "3.12% of the Al sites (3.4×10²⁰ cm⁻³)", "note": "In TASK the conduction edge is another state than in the other methods.", "r²SCAN": 8.0, "TASK": 8.0, "LAK": 6.0}, {"member": "6.25% of the Al sites (6.8×10²⁰ cm⁻³)", "note": "In TASK the conduction edge is another state than in the other methods.", "HSE06": 6.0, "r²SCAN": 11.0, "TASK": 13.0, "LAK": 18.0}, {"member": "12.5% of the Al sites (1.4×10²¹ cm⁻³)", "note": "In HSE06 it has a moment. In HSE06, r²SCAN, TASK and LAK its effect on the Fermi level is uncertain. In TASK the conduction edge is another state than in the other methods.", "HSE06": 4.0, "r²SCAN": 6.0, "TASK": 9.0, "LAK": 7.0}], "agreement": {"margin": 8.0, "all methods": {"on_each_member's_sign": {"agree": 0, "disagree": 0, "too_close_to_tell": 3}, "on_each_pair's_order": {"agree": 0, "disagree": 0, "too_close_to_tell": 3}}, "TASK against r²SCAN": {"on_each_member's_sign": {"agree": 1, "disagree": 0, "too_close_to_tell": 2}, "on_each_pair's_order": {"agree": 0, "disagree": 0, "too_close_to_tell": 3}, "mean_difference": 1.67, "mean_absolute_difference_as_percent_of_the_mean_size": 20.0, "mean_absolute_difference_in_changes_between_members_as_percent_of_their_mean_size": null}, "LAK against r²SCAN": {"on_each_member's_sign": {"agree": 1, "disagree": 0, "too_close_to_tell": 2}, "on_each_pair's_order": {"agree": 0, "disagree": 0, "too_close_to_tell": 3}, "mean_difference": 2.0, "mean_absolute_difference_as_percent_of_the_mean_size": 40.0, "mean_absolute_difference_in_changes_between_members_as_percent_of_their_mean_size": null}, "HSE06 against r²SCAN": {"on_each_member's_sign": {"agree": 0, "disagree": 0, "too_close_to_tell": 2}, "on_each_pair's_order": {"agree": 0, "disagree": 0, "too_close_to_tell": 1}, "mean_difference": -3.5, "mean_absolute_difference_as_percent_of_the_mean_size": 41.2, "mean_absolute_difference_in_changes_between_members_as_percent_of_their_mean_size": null}}}, {"quantity": "the change in the gap once the lattice is free, in eV", "methods_and_checks": ["Plane-wave PAW calculations in VASP 6.6.1 (our patched build) of ordered supercells with the undoped lattice, on r²SCAN's structures (with rVV10 in a layered host), with no spin–orbit coupling. Our own script unfolds their bands onto the host's. None of these functionals has the carriers' dynamical screening, which narrows a real doped crystal's gap, and only the hybrid has part of their exchange. The gap's narrowing by carriers missed our check: for Si in β-Ga₂O₃ and Zn in GaAs, HSE06 gave only about 12% of that inferred from measurements, and the meta-GGAs about 5%. For 11 isovalent dopants in tetrahedral hosts and In₂O₃, HSE06's change of gap, with the lattice free, always had the measured sign, and a median error of 0.02 eV, or 18% (15 to 34% in the meta-GGAs). It missed our check on the differences between one host's dopants. The array's shape matters. For 147 dopants in two shapes of cell, scaled to one concentration, r²SCAN's change of gap differed by a median of 0.012 eV (28% of it), and for one in ten by over 0.04 eV, or more than its own size. The edges are the host's own, at Γ and at M, and each is the mean of any states that the dopant splits, at one k-point of the cell. Its own states, a split-off one or another valley may lie further into the gap. To that is added the undoped host's change of gap, in r²SCAN, under the strain that would free the doped cell."], "members": [{"member": "6.25% of the Al sites (6.8×10²⁰ cm⁻³)", "note": "In TASK the conduction edge is another state than in the other methods.", "HSE06": -0.055, "r²SCAN": -0.042, "LAK": -0.042}, {"member": "12.5% of the Al sites (1.4×10²¹ cm⁻³)", "note": "In HSE06 it has a moment. In HSE06, r²SCAN, TASK and LAK its effect on the Fermi level is uncertain. In TASK the conduction edge is another state than in the other methods.", "HSE06": -0.098, "r²SCAN": -0.073, "LAK": -0.073}], "agreement": {"margin": 0.01, "all methods": {"on_each_member's_sign": {"agree": 2, "disagree": 0}, "on_each_pair's_order": {"agree": 1, "disagree": 0}}, "r²SCAN against HSE06": {"on_each_member's_sign": {"agree": 2, "disagree": 0}, "on_each_pair's_order": {"agree": 1, "disagree": 0}, "mean_difference": 0.019, "mean_absolute_difference_as_percent_of_the_mean_size": 24.8, "mean_absolute_difference_in_changes_between_members_as_percent_of_their_mean_size": 27.9}, "LAK against HSE06": {"on_each_member's_sign": {"agree": 2, "disagree": 0}, "on_each_pair's_order": {"agree": 1, "disagree": 0}, "mean_difference": 0.019, "mean_absolute_difference_as_percent_of_the_mean_size": 24.8, "mean_absolute_difference_in_changes_between_members_as_percent_of_their_mean_size": 27.9}}}, {"quantity": "the lattice's mean linear strain over the dopants' density, in Å³", "methods_and_checks": ["r²SCAN in VASP 6.6.1 (our patched build): the stress of an ordered supercell, relaxed at the undoped lattice, over the host's stiffness. Against measured lattices, for 17 dopants in Si, Ge, diamond, GaAs, GaSb and two oxides, the median error in the strain over the dopants' density was 0.25 Å³, or 9%, with every sign right, which passed our check. In those oxides, Nb's in SrTiO₃ was 1% too large, and Sn's in In₂O₃ 37% too small. It has no layered host. "], "members": [{"member": "6.25% of the Al sites (6.8×10²⁰ cm⁻³)", "note": "In TASK the conduction edge is another state than in the other methods.", "r²SCAN": -1.81}, {"member": "12.5% of the Al sites (1.4×10²¹ cm⁻³)", "note": "In HSE06 it has a moment. In HSE06, r²SCAN, TASK and LAK its effect on the Fermi level is uncertain. In TASK the conduction edge is another state than in the other methods.", "r²SCAN": -1.6}]}]}